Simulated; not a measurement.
{"formula": "Mg6ZnCrO8", "space_group": "P4/mmm", "property": "plasma frequency and Fermi velocity", "method": {"name": "r²SCAN+U (U = 1 eV on Cr)", "program": "The DFT code and BoltzTraP2 26.3.1", "known_error": "In our tests on 28 metals, its plasma frequencies missed the measured ones by 13% in the median and were mostly too high, most of all in the magnets Fe and FeSn, at 1.7 and 2.6 times the measured."}, "notes": ["BoltzTraP2 interpolated the bands from 468 irreducible k-points. The sums over the Fermi surface are at 300 K, without spin–orbit coupling. The plasma frequency is Drude's, unscreened. All electrons are taken to have one mean free path λ, which isn't calculated. Correlations that make electrons heavier are left out.", "These figures depend on the U, and this method can leave a real Mott insulator metallic.", "These are the figures of the magnetic order that is given, and can change much with that order.", "The remaining notes are on the crystal's structure and ground state.", "r²SCAN+U can choose the wrong magnetic order, or give one to a crystal that really has none."], "caution": "The crystal's structure or ground state is in some doubt; see the notes after the results.", "values": {"plasma_frequency_eV": 1.85, "rms_fermi_velocity_1e5_m_per_s": 4.68, "resistivity_times_mean_free_path_1e-16_ohm_m2": 68.6, "lowest_plasma_frequency_eV": 0.29, "highest_plasma_frequency_eV": 2.26, "resistivity_times_mean_free_path_along_best_axis_1e-16_ohm_m2": 46.3, "resistivity_times_mean_free_path_along_worst_axis_1e-16_ohm_m2": null}, "structure": {"cell": {"a": 4.256, "c": 8.423}, "sites": [["Mg", "1a", 0, 0, 0], ["Mg", "1b", 0, 0, 0.5], ["Mg", "4i", 0, 0.5, 0.2493], ["Zn", "1c", 0.5, 0.5, 0], ["Cr", "1d", 0.5, 0.5, 0.5], ["O", "2e", 0, 0.5, 0.5], ["O", "2f", 0, 0.5, 0], ["O", "2g", 0, 0, 0.2499], ["O", "2h", 0.5, 0.5, 0.2503]], "relaxed_in": "r²SCAN+U (U = 1 eV on Cr)", "starting_structure": "a calculated one from the Materials Project"}, "ground_state": {"method": "r²SCAN+U", "program": "dft", "energy_above_hull_meV_per_atom": 108, "magnetic_order": "antiferromagnetic", "kind_of_order_is_decided_in_this_method": false}, "notes_on_the_results": {"notes": ["The plasma frequency is 2.26 eV in the ab plane and 0.29 along c, with a root mean square of 1.85. On their own k-mesh, these sums have 0.057 states per eV and atom at the Fermi level.", "The resistivity times λ is 46.3 × 10⁻¹⁶ Ω m² in the ab plane and 1700 along c, with a harmonic mean of 68.6. A product of over 999 isn't given as a value, since it is only rough, and the k-mesh's noise can make it far too low.", "The remaining notes are on the crystal's structure and ground state.", "The magnetic order is undecided, since the lowest states are too close to rank with confidence.", "The Cr ions lie on a symmetry axis and, by a rough count from the net moment, may have their d level partly filled, and no run started from a Jahn–Teller distortion that alternates from ion to ion. So r²SCAN+U could have missed a gap that needs such a distortion, or an order of the orbitals or charges.", "The ground state's Fermi level lies about 1.4 eV above a gap of about 0.6 eV, with 2 electrons between them for every 32 atoms.", "The crystal comes out as a metal with its U, which suits insulators: a U favours moments, and an order of charges or orbitals that would open a gap can be missed."]}, "run_times": {"this_property": ["r²SCAN+U single point with band energies, 7 runs (32 atoms, 726 k-points, spin-polarised): from 53 s (bands at 84 k-points) to 2.8 min (bands at 320 k-points) on 16 vCPUs, summing to 11 min.", "BoltzTraP2, band interpolation and Boltzmann transport, 4 runs (32 atoms, 8 bands): from 3 s (40 irreducible k-points) to 5 s (468 irreducible k-points) on 4 vCPUs (AMD EPYC), summing to 15 s.", "Together these used 3.0 vCPU-hours."]}}